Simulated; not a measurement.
{"formula": "CaLa5Te6", "space_group": "C2/m", "property": "plasma frequency and Fermi velocity", "method": {"name": "r²SCAN+rVV10", "program": "The DFT code and BoltzTraP2 26.3.1", "known_error": "In our tests on 28 metals, its plasma frequencies missed the measured ones by 13% in the median and were mostly too high, most of all in the magnets Fe and FeSn, at 1.7 and 2.6 times the measured."}, "notes": ["BoltzTraP2 interpolated the bands from 3312 irreducible k-points. The sums over the Fermi surface are at 300 K, without spin–orbit coupling. The plasma frequency is Drude's, unscreened. All electrons are taken to have one mean free path λ, which isn't calculated. Correlations that make electrons heavier are left out."], "structure": {"cell": {"a": 7.899, "b": 13.649, "c": 7.884, "beta": 109.42}, "sites": [["Ca", "2a", 0, 0, 0], ["La", "2d", 0, 0.5, 0.5], ["La", "4g", 0, 0.3339, 0], ["La", "4h", 0, 0.1692, 0.5], ["Te", "4i", 0.2433, 0, 0.7531], ["Te", "8j", 0.2442, 0.1628, 0.2449]], "relaxed_in": "r²SCAN+rVV10", "starting_structure": "a calculated one from the Alexandria database"}, "values": {"plasma_frequency_eV": 3.48, "rms_fermi_velocity_1e5_m_per_s": 5.19, "resistivity_times_mean_free_path_1e-16_ohm_m2": 22.3, "lowest_plasma_frequency_eV": 3.25, "highest_plasma_frequency_eV": 3.73, "resistivity_times_mean_free_path_along_best_axis_1e-16_ohm_m2": 19.9, "resistivity_times_mean_free_path_along_worst_axis_1e-16_ohm_m2": 24.8}, "ground_state": {"method": "r²SCAN+rVV10", "program": "dft", "energy_above_hull_meV_per_atom": 17, "magnetic_order": "none"}, "notes_on_the_results": {"notes": ["The plasma frequency is 3.73 eV at 7° from [101], 3.43 along b and 3.25 at 7° from [10−1], with a root mean square of 3.48. On their own k-mesh, these sums have 0.57 states per eV and atom at the Fermi level.", "The resistivity times λ is 19.9 × 10⁻¹⁶ Ω m² at 5° from [101], 22.6 along b and 24.8 at 5° from [10−1], with a harmonic mean of 22.3."]}, "run_times": {"this_property": ["r²SCAN+rVV10 single point with band energies, 11 runs (12 atoms, 5×5×5 k-mesh): from 19 s (bands at 64 k-points) to 94 s (bands at 1,104 k-points) on 16 vCPUs (AMD EPYC), summing to 9.8 min.", "BoltzTraP2, band interpolation and Boltzmann transport, 4 runs (12 atoms, 7 bands): from 3 s (64 irreducible k-points) to 9 s (1,233 irreducible k-points) on 4 vCPUs (AMD EPYC), summing to 20 s.", "BoltzTraP2, band interpolation and Boltzmann transport (12 atoms, 7 bands, 3,312 irreducible k-points): 34 s on 32 vCPUs (AMD EPYC).", "Together these used 2.9 vCPU-hours."]}}